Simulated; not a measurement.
{"formula": "La2NiSb", "space_group": "Pnma", "property": "surface energy and work function", "of": {"face": "(1 0 1)", "termination": "Sb, with La at 1.04 Å beneath it as cut"}, "method": {"name": "r²SCAN+rVV10 on a slab", "program": "dft", "known_error": "In our r²SCAN tests on four faces of Fe and Ni, work functions were 0.25 to 1.0 eV too low, and Fe's mean surface energy matched measurement; other magnets' are untested."}, "notes": ["The slab was started in the crystal's magnetic order, and no other was tried at the face.", "The surface stress is rough: in our test on one face of a metal, it went from 0.8 to 1.9 N/m with the mesh and the thickness.", "The cut parts a slightly buckled plane of atoms, and a face that ends in the whole plane can have very different values.", "The cut breaks 15.3 La–Sb (3.32 to 3.56 Å) and 6.1 La–La (4.01 Å) bonds per nm², for the two new faces together.", "The slab is bare and stoichiometric. A learned potential (PET-OMat) chose its cut and starting positions, from which r²SCAN+rVV10 relaxed it. A reconstruction may have been missed, and no other thickness was tried.", "The values leave out spin–orbit coupling."], "caution": "Some of these results are doubtful; see the notes after them.", "structure": {"cell": {"a": 8.237, "b": 4.566, "c": 11.732}, "sites": [["La", "4c", 0.0377, 0.25, 0.1996], ["La", "4c", 0.2813, 0.25, 0.9504], ["Ni", "4c", 0.4366, 0.25, 0.5197], ["Sb", "4c", 0.1719, 0.25, 0.6572]], "relaxed_in": "r²SCAN+rVV10", "starting_structure": "a calculated one from the Open Quantum Materials Database", "slab": {"atoms": 32, "thickness_A": 13.5, "surface_cell": {"a": 4.57, "b": 14.34, "gamma": 90.0}}}, "values": {"surface_energy_J_per_m2": 0.98, "work_function_eV": 3.6, "tensile_surface_stress_averaged_over_directions_N_per_m": 0.5, "outer_atoms_move_out_from_slab_middle_A": {"Sb": -0.15}}, "ground_state": {"method": "r²SCAN+rVV10", "program": "dft", "energy_above_hull_meV_per_atom": 0, "magnetic_order": "antiferromagnetic"}, "notes_on_the_results": {"notes": ["The final run, on a finer mesh than the relaxation's, leaves forces of up to 0.11 eV/Å, so the moves are rough.", "The remaining notes are on the crystal's structure and ground state.", "Only some starts reach its moments, and DFT often gives such a metal moments that the real one lacks, so this one's may not be real."]}, "run_times": {"this_property": ["The learned potential PET-OMat, first guess at the structure, which DFT may not use (16 atoms): 8 s on 4 vCPUs (AMD EPYC).", "The learned potential PET-OMat, screening and relaxations of candidate slabs, 3 runs (at most 96 atoms): from 36 s (1 face) to 4.5 min (15 faces) on 16 vCPUs, summing to 6.2 min.", "r²SCAN+rVV10 relaxation in a fixed cell, 4 runs (spin-polarised, cell with vacuum): from 2.2 min (16 atoms, 40 k-points, 5 steps) to 8.3 min (32 atoms, 24 k-points, 6 steps) on 16 vCPUs (AMD EPYC), summing to 21 min.", "r²SCAN+rVV10 single point, 7 runs (spin-polarised): from 2.2 min (16 atoms, 84 k-points, cell with vacuum) to 10 min (32 atoms, 48 k-points, cell with vacuum) on 16 vCPUs (AMD EPYC), summing to 33 min.", "Together these used 16 vCPU-hours.", "These runs were for 4 cuts of its faces together."]}}